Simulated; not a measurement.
{"formula": "Mn6AlGe", "space_group": "P4/mmm", "property": "phonon-limited electrical resistivity", "method": {"name": "Harmonic phonons and their coupling to each spin's electrons by linear response in PBEsol, without spin–orbit coupling, and then the Boltzmann equation with the spins held in the ground state's order, whose result our own script scales to the converged plasma energies", "program": "dft", "known_error": "It leaves out magnons and disorder of the spins, and in our tests it gave 0.24 to 0.79 times the measured resistivities of seven magnets that are ordered at 300 K, and Fe's current a polarisation of 21%, against 77% measured in a film (arXiv:2412.20531)."}, "notes": ["The mesh of phonons stands for a supercell 13 Å wide.", "Magnons and disorder of the spins are left out. They add to the resistivity and mix the two spins' currents, the more so the nearer the ordering temperature is, which isn't calculated here.", "A magnet's phonons are interpolated plainly, with no correction from the mesh for the Fermi surface, which can put λ a fifth or more off.", "These numbers are for spins that are held in order, which can itself make directions differ. If the real crystal orders only below 300 K, or not at all, then at 300 K its current isn't polarised, and any disordered moments may scatter more than the phonons do.", "It's in PBEsol since we don't run r²SCAN's linear response on magnets.", "The remaining notes are on the crystal's structure and ground state.", "r²SCAN can give a metal moments that are too large, or that the real one lacks, and can choose the wrong order.", "r²SCAN's large moments on Mn made several metals' volumes over 5% too large in our tests."], "caution": "Some of these results are doubtful; see the notes after them.", "values": {"resistivity_300K_microohm_cm": 78, "resistivity_by_axis_300K_microohm_cm": {"a": 73, "b": 55, "c": 150}, "current_weighted_mean_free_path_300K_nm": 1.8, "currents_spin_polarisation_towards_the_majority_percent": 21, "largest_size_of_that_polarisation_along_any_direction_percent": 59, "carriers_by_spin": {"majority": {"plasma_energy_eV": 2.1, "states_at_fermi_level_per_eV_per_atom": 0.48, "electron_phonon_coupling_lambda": 0.53, "transport_electron_phonon_coupling": 0.58}, "minority": {"plasma_energy_eV": 2.3, "states_at_fermi_level_per_eV_per_atom": 0.6, "electron_phonon_coupling_lambda": 1.29, "transport_electron_phonon_coupling": 1.03}}}, "structure": {"cell": {"a": 3.748, "c": 7.735}, "sites": [["Mn", "1a", 0, 0, 0], ["Mn", "1b", 0, 0, 0.5], ["Mn", "4i", 0, 0.5, 0.2509], ["Al", "1c", 0.5, 0.5, 0], ["Ge", "1d", 0.5, 0.5, 0.5]], "relaxed_in": "r²SCAN", "starting_structure": "a guess, made by putting other elements into another crystal's structure, and relaxing or resizing it with learned potentials"}, "ground_state": {"method": "r²SCAN", "program": "dft", "energy_above_hull_meV_per_atom": 27, "magnetic_order": "ferrimagnetic"}, "notes_on_the_results": {"notes": ["The values aren't for the structure given, but for the one to which it relaxes again in PBEsol, where its volume is 11.6% smaller. The moments within its atoms' spheres are 35% below the ground state's, and its net moment is 0.22 μB per formula unit, against the ground state's 0.20.", "The resistivity that is given without an axis is the inverse of the conductivity's mean over directions, any mean free path is a mean too, and each plasma energy a root mean square. The mean free path is so short that a real crystal's resistivity would begin to saturate.", "The current is shared between the spins by Ziman's formula, as if only phonons scattered, and no collision flipped a spin. Its polarisation is then +21% in the mean over directions, and runs from −40% to +59% with the direction.", "Any mean free path isn't scaled to the converged plasma energies, and its convergence wasn't checked. With an eighth of the points on the mesh for the Fermi surface, the resistivity differs by up to 2%. For any spin that carries much of the current, the full mesh's density of states is within 3% of the converged one. The phonons' own mesh wasn't refined. At q = (0, 0, 0.5), q = (0, 0.49, 0), q = (0, 0.49, 0.5), q = (0.51, 0, 0), q = (0.51, 0, 0.5) and q = (0.51, 0.49, 0) in the reciprocal axes of the cell that is given, where a distortion would double the primitive cell, the phonons are merely interpolated, so an instability there could be missed.", "In PBEsol the crystal relaxed again to a volume 12% smaller than the ground state's. So a difference from a value for the structure given may be partly the structure's.", "The remaining notes are on the crystal's structure and ground state.", "In its magnetic order, a distortion shifts atoms by up to 0.02 Å, which is averaged out in the structure that is given."]}, "run_times": {"this_property": ["PBEsol single point, 2 runs (8 atoms, spin-polarised): 4 s (72 k-points) and 18 s (900 k-points) on 4 vCPUs (AMD EPYC).", "PBEsol relaxation, 2 runs (8 atoms, spin-polarised): 6 s (360 k-points, 8 steps) and 13 s (432 k-points, 5 steps) on 16 vCPUs.", "PBEsol DFPT electron–phonon coupling with its ground state and Boltzmann resistivity (8 atoms, 486 k-points, 18-point q-mesh, 9,216-point fine k- and q-mesh, spin-polarised): 30 min on 60 vCPUs (AMD EPYC).", "Together these used 30 vCPU-hours."]}}